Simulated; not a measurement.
{"material": "ErH₂ on 3C-SiC(001)", "family": "contacts to silicon carbide", "design": {"semiconductor": "3C-SiC", "face": "(001)", "contact": "ErH2"}, "name": "ErH₂ on 3C-SiC(001)", "semiconductor": "3C-SiC", "semiconductor_face": "(001)", "contact": "ErH2", "contact_structure": "relaxed from COD 9009012", "contact_space_group": "Fm-3m", "spin": "none, so any magnetic order is left out", "terminating_element": null, "segregated_element": null, "method": "Periodic cells of alternating semiconductor and contact, each with two interfaces and its own orientation of the contact, which takes the strain. The learned potential PET-MAD chose each cell's endings and arrangement. Our DFT code then relaxed all but the semiconductor's middle in r²SCAN (PAW, 480 eV). A barrier joins r²SCAN's Fermi level to the bulk's HSE06 band edges through the electrostatic potential in that middle, with spin–orbit coupling in the valence edge. It and the interface energy are means of the cell's two interfaces. The interface energy is against the bulk semiconductor and the strained contact, whose strain energy is the learned potential's, at the chemical potentials given, which are in the middle of any range that is left free, and against the pure element for any added atoms. That with no reservoir has each cell at the potentials that favour it least, of those that the two crystals allow. A relaxation has settled once its forces are under 0.12 eV/Å and the next step promises under 0.03 eV, or once they are under 0.35 eV/Å and two steps have gained under 0.03 eV.", "check_against_measurements": {"summary": "This method failed its comparison with measurements on such contacts. Against 8 published barriers of cleanly laid or reacted contacts on bare 6H-SiC, it was 0.39 eV off (root mean square), and 0.18 eV too high on average. Seven more, on oxygen-covered 3C-SiC, were 0.71 eV too low. Over all 15, the difference between two contacts was 0.51 eV off, which is worse than the 0.41 eV of predicting none, and had the right sign in only 12 of 23 pairs that differ by 0.2 eV or more. Most compounds, and interface energies, are unchecked. The calculated gaps are 0.11 to 0.14 eV under the measured ones in Hara's thesis (Kyoto University). So these values are this method's, and aren't known to be a real contact's.", "properties": {}}, "known_limit": "Where our DFT code holds a lanthanide's 4f shell in the core, it uses pslibrary's PAW files with an added f projector. That projector was set by agreement with VASP, so a repeat in VASP isn't wholly independent.", "notes": ["the 4f electrons of Er are held in the core, as for a trivalent atom", "every interface is clean and at 0 K; the search lets the outer 3 to 4 Å of each crystal mix, which for a reactive metal can take up most or all of the contact, as that may be only 11 Å thick", "the search is short and can miss the lowest arrangement, and the barriers have no image lowering or band bending", "the k-mesh is shifted to leave out the zone's centre, so states at a band's very edge aren't sampled; a negative barrier means that the Fermi level lies in the band, and its size is rough", "VASP supplied the band edges' small steps from the k-mesh to the true extrema, and the spin–orbit shift", "the learned potential was given Y in place of Er"], "electron_barrier_eV": 0.41, "hole_barrier_eV": 1.82, "hse06_band_gap_eV": 2.22, "interface_energy_J_per_m2": 1.96, "interface_energy_with_no_reservoir_J_per_m2": 2.62, "values_are": "means over the cells", "cells_without_a_result": 0, "barrier_standard_error_eV": 0.14, "barrier_standard_error_is": "from the 0.27 eV by which such a contact's cells usually scatter", "chemical_potentials_against_the_elements_eV": {"Si": -0.36, "C": -0.36, "Er": -1.21, "H": -0.61}, "cells": [{"contact_face": "(111)", "contact_strains_percent": [2.4, -1.4], "area_angstrom2": 56.9, "formula": "C66H47Er25Si72", "electron_barrier_eV": 0.45, "hole_barrier_eV": 1.77, "interface_energy_J_per_m2": 1.9, "rough_electron_barriers_at_the_semiconductors_upper_and_lower_faces_from_the_field_in_its_middle_eV": [0.34, 0.57], "k_mesh": [6, 4, 1], "largest_force_eV_per_angstrom": 0.086, "relaxation_settled": true, "thickest_mixed_layer_angstrom": 0.0, "contact_atoms": 72, "contact_atoms_over_3.6_angstrom_from_the_semiconductors": 48, "structure_from_the_learned_potential": {"lattice_angstrom": [[-6.157, 0.0, 0.0], [-3.079, -9.236, 0.0], [2.217, -0.216, 40.834]], "species": ["H", "H", "H", "H", "H", "H", "H", "H", "H", "H", "H", "H", "H", "H", "Er", "Er", "Er", "Er", "Er", "Si", "Si", "Si", "Si", "Si", "Si", "C", "C", "C", "C", "C", "C", "Si", "Si", "Si", "Si", "Si", "Si", "C", "C", "C", "C", "C", "C", "Si", "Si", "Si", "Si", "Si", "Si", "C", "C", "C", "C", "C", "C", "Si", "Si", "Si", "Si", "Si", "Si", "C", "C", "C", "C", "C", "C", "Si", "Si", "Si", "Si", "Si", "Si", "C", "C", "C", "C", "C", "C", "Si", "Si", "Si", "Si", "Si", "Si", "C", "C", "C", "C", "C", "C", "Si", "Si", "Si", "Si", "Si", "Si", "C", "C", "C", "C", "C", "C", "Si", "Si", "Si", "Si", "Si", "Si", "C", "C", "C", "C", "C", "C", "Si", "Si", "Si", "Si", "Si", "Si", "C", "C", "C", "C", "C", "C", "Si", "Si", "Si", "Si", "Si", "Si", "C", "C", "C", "C", "C", "C", "Si", "Si", "Si", "Si", "Si", "Si", "C", "C", "C", "C", "C", "C", "Si", "Si", "Si", "Si", "Si", "Si", "Er", "Er", "Er", "Er", "Er", "H", "H", "H", "H", "H", "H", "H", "H", "H", "H", "H", "H", "Er", "Er", "Er", "Er", "Er", "H", "H", "H", "H", "H", "H", "H", "H", "H", "H", "Er", "Er", "Er", "Er", "Er", "H", "H", "H", "H", "H", "H", "H", "H", "H", "H", "H", "Er", "Er", "Er", "Er", "Er"], "cartesian_positions_angstrom": [[-5.416, -7.371, -22.269], [-8.551, -5.338, -22.13], [-4.512, -9.115, -17.305], [-1.458, -3.514, -17.244], [-4.523, -5.411, -17.168], [-7.63, -7.271, -17.115], [-4.565, -1.717, -17.105], [-8.469, -9.114, -15.748], [-5.467, -3.601, -15.703], [-2.394, -5.349, -15.663], [-5.698, -7.232, -15.674], [-2.627, -1.708, -15.731], [-3.523, -7.224, -15.55], [-6.564, -1.701, -15.49], [-4.521, -9.107, -15.117], [-1.434, -3.495, -15.031], [-4.514, -5.414, -14.929], [-7.69, -7.308, -14.746], [-4.606, -1.683, -14.673], [-5.91, -9.208, -12.58], [-2.841, -3.136, -12.547], [-5.933, -6.098, -12.527], [-3.319, -9.215, -12.529], [-6.375, -3.107, -12.498], [-3.293, -6.133, -12.484], [-3.086, -1.539, -11.503], [-6.155, -7.677, -11.467], [-6.162, -1.531, -11.46], [-3.089, -7.689, -11.432], [-3.071, -4.614, -11.391], [-6.152, -4.609, -11.387], [-4.615, -1.529, -10.389], [-7.694, -7.691, -10.375], [-1.55, -1.539, -10.359], [-4.627, -7.682, -10.336], [-4.613, -4.589, -10.32], [-7.692, -4.634, -10.318], [-4.615, 0.004, -9.289], [-1.548, 0.001, -9.269], [-4.616, -3.047, -9.262], [-1.542, -3.071, -9.261], [-7.694, -6.172, -9.253], [-4.618, -6.145, -9.252], [-6.156, 0.002, -8.182], [-6.163, -9.234, -8.174], [-6.156, -3.063, -8.169], [-3.077, -6.16, -8.164], [-3.08, -3.066, -8.167], [-6.157, -6.157, -8.162], [-3.078, -4.612, -7.085], [-3.079, -7.699, -7.083], [-6.158, -1.529, -7.081], [-6.157, -4.609, -7.084], [-3.08, -1.531, -7.078], [-6.159, -7.697, -7.08], [-4.617, -4.615, -5.992], [-7.696, -4.613, -5.991], [-1.54, -1.533, -5.989], [-4.618, -7.698, -5.99], [-4.619, -1.535, -5.988], [-7.697, -7.697, -5.989], [-1.539, -3.075, -4.902], [-1.539, 0.002, -4.899], [-4.618, -3.077, -4.902], [-4.618, 0.002, -4.899], [-7.697, -6.155, -4.903], [-4.618, -6.156, -4.904], [-6.157, -6.157, -3.81], [-6.157, -3.079, -3.81], [-3.079, -6.157, -3.81], [-3.079, -3.079, -3.81], [-3.079, 0.0, -3.81], [0.0, 0.0, -3.81], [-6.157, -4.618, -2.721], [-6.157, -1.539, -2.721], [-3.079, -4.618, -2.721], [-3.079, -1.539, -2.721], [-6.157, -7.696, -2.721], [-3.079, -7.696, -2.721], [-4.618, -7.696, -1.633], [-4.618, -4.618, -1.633], [-7.696, -7.696, -1.633], [-1.539, -4.618, -1.633], [-1.539, -1.539, -1.633], [-4.618, -1.539, -1.633], [-4.618, -6.157, -0.544], [-4.618, -3.079, -0.544], [-7.696, -6.157, -0.544], [-1.539, -3.079, -0.544], [-1.539, 0.0, -0.544], [-4.618, 0.0, -0.544], [-3.079, -9.236, 0.544], [-3.079, -6.157, 0.544], [-6.157, -9.236, 0.544], [-6.157, -6.157, 0.544], [-6.157, -3.079, 0.544], [-3.079, -3.079, 0.544], [-3.079, -7.696, 1.633], [-3.079, -4.618, 1.633], [-6.157, -7.696, 1.633], [-6.157, -4.618, 1.633], [-6.157, -1.539, 1.633], [-3.079, -1.539, 1.633], [-4.618, -1.539, 2.721], [-7.696, -7.696, 2.721], [-1.539, -1.539, 2.721], [-4.618, -7.696, 2.721], [-4.618, -4.618, 2.721], [-1.539, -4.618, 2.721], [-7.696, -9.236, 3.81], [-7.696, -6.157, 3.81], [-4.618, -9.236, 3.81], [-4.618, -6.157, 3.81], [-4.618, -3.079, 3.81], [-1.539, -3.079, 3.81], [-3.079, -3.079, 4.899], [-6.156, -9.237, 4.9], [-6.156, -3.083, 4.897], [-3.079, -9.238, 4.896], [-3.078, -6.157, 4.896], [-6.157, -6.162, 4.899], [-3.079, -7.697, 5.985], [-6.157, -1.544, 5.986], [-3.078, -4.618, 5.989], [-6.156, -4.624, 5.99], [-6.156, -7.7, 5.996], [-3.077, -1.539, 5.995], [-7.702, -7.702, 7.076], [-1.539, -4.619, 7.076], [-4.623, -1.541, 7.076], [-4.615, -4.628, 7.077], [-4.61, -7.696, 7.08], [-1.532, -1.548, 7.08], [-4.621, -3.085, 8.156], [-7.705, -6.161, 8.159], [-4.602, -9.238, 8.165], [-7.71, -9.239, 8.179], [-1.53, -3.087, 8.183], [-4.608, -6.162, 8.189], [-3.066, -0.005, 9.219], [-3.094, -3.098, 9.24], [-6.178, -6.151, 9.239], [-6.135, -3.08, 9.269], [-3.058, -6.169, 9.283], [-0.011, -0.006, 9.294], [-3.078, -1.546, 10.286], [-6.169, -7.701, 10.29], [-3.072, -4.62, 10.359], [-6.152, -4.623, 10.347], [-6.15, -1.55, 10.392], [-3.072, -7.702, 10.414], [-4.693, -7.473, 11.409], [-1.598, -1.785, 11.41], [-4.557, -1.356, 11.415], [-4.608, -4.908, 11.421], [-1.516, -4.338, 11.432], [-7.628, -7.91, 11.447], [-3.095, -0.085, 13.706], [-6.27, -5.669, 13.718], [-3.204, -3.667, 13.744], [-3.18, -7.458, 13.834], [-6.175, -1.875, 13.848], [-1.056, -0.056, 14.345], [-8.218, -9.187, 14.582], [-2.196, -5.562, 14.544], [-5.31, -3.85, 14.556], [-5.295, -7.408, 14.599], [-2.025, -2.034, 14.572], [-4.116, -1.896, 14.656], [-3.155, -0.033, 16.001], [-6.272, -5.611, 15.996], [-3.204, -3.78, 15.996], [-3.182, -7.462, 16.026], [-6.25, -1.875, 16.059], [-5.247, -7.446, 16.819], [-2.178, -5.589, 16.778], [-5.273, -3.773, 16.814], [-2.201, -1.928, 16.775], [-5.246, -0.038, 16.876], [-7.359, -3.725, 17.548], [-4.259, -1.912, 17.567], [-1.201, -0.121, 17.531], [-7.3, -7.455, 17.518], [-4.243, -5.578, 17.537], [-5.369, -7.534, 19.023], [-2.328, -5.515, 19.009], [-5.227, -3.676, 19.081], [-2.15, -1.938, 18.96], [-5.235, -0.164, 19.102], [-1.197, -0.07, 19.818], [-7.436, -7.401, 19.791], [-4.366, -5.633, 19.821], [-7.339, -3.801, 19.817], [-4.182, -1.917, 19.875], [-6.407, -5.63, 20.746], [-3.288, -3.853, 20.71], [-6.272, -1.932, 20.553], [-3.326, 0.068, 20.564], [-3.326, -7.436, 20.7], [-2.277, -1.716, 21.131], [-1.199, 0.004, 22.097], [-7.404, -7.47, 22.11], [-4.326, -5.61, 22.107], [-7.39, -3.81, 22.099], [-4.373, -1.934, 22.142], [-6.47, -1.923, 22.787], [-3.274, -0.095, 22.786], [-3.336, -7.442, 22.881], [-6.383, -5.636, 22.908], [-3.307, -3.79, 22.886]]}, "structure_relaxed_in_r2scan": {"lattice_angstrom": [[-6.157, 0.0, 0.0], [-3.079, -9.236, 0.0], [2.281, -0.229, 40.428]], "species": ["H", "H", "H", "H", "H", "H", "H", "H", "H", "H", "H", "H", "H", "H", "Er", "Er", "Er", "Er", "Er", "Si", "Si", "Si", "Si", "Si", "Si", "C", "C", "C", "C", "C", "C", "Si", "Si", "Si", "Si", "Si", "Si", "C", "C", "C", "C", "C", "C", "Si", "Si", "Si", "Si", "Si", "Si", "C", "C", "C", "C", "C", "C", "Si", "Si", "Si", "Si", "Si", "Si", "C", "C", "C", "C", "C", "C", "Si", "Si", "Si", "Si", "Si", "Si", "C", "C", "C", "C", "C", "C", "Si", "Si", "Si", "Si", "Si", "Si", "C", "C", "C", "C", "C", "C", "Si", "Si", "Si", "Si", "Si", "Si", "C", "C", "C", "C", "C", "C", "Si", "Si", "Si", "Si", "Si", "Si", "C", "C", "C", "C", "C", "C", "Si", "Si", "Si", "Si", "Si", "Si", "C", "C", "C", "C", "C", "C", "Si", "Si", "Si", "Si", "Si", "Si", "C", "C", "C", "C", "C", "C", "Si", "Si", "Si", "Si", "Si", "Si", "C", "C", "C", "C", "C", "C", "Si", "Si", "Si", "Si", "Si", "Si", "Er", "Er", "Er", "Er", "Er", "H", "H", "H", "H", "H", "H", "H", "H", "H", "H", "H", "H", "Er", "Er", "Er", "Er", "Er", "H", "H", "H", "H", "H", "H", "H", "H", "H", "H", "Er", "Er", "Er", "Er", "Er", "H", "H", "H", "H", "H", "H", "H", "H", "H", "H", "H", "Er", "Er", "Er", "Er", "Er"], "cartesian_positions_angstrom": [[-5.547, -7.4, -22.279], [-8.593, -5.211, -22.379], [-4.556, -9.062, -17.221], [-1.478, -3.493, -17.185], [-4.545, -5.408, -17.094], [-7.694, -7.256, -17.028], [-4.575, -1.694, -16.953], [-8.544, -9.14, -15.696], [-5.524, -3.525, -15.651], [-2.461, -5.354, -15.607], [-5.708, -7.27, -15.613], [-2.571, -1.68, -15.668], [-3.567, -7.236, -15.336], [-6.715, -1.667, -14.495], [-4.51, -9.107, -15.061], [-1.462, -3.491, -15.017], [-4.552, -5.376, -14.904], [-7.724, -7.254, -14.745], [-4.645, -1.708, -14.685], [-5.966, -9.227, -12.593], [-2.881, -3.136, -12.564], [-5.985, -6.124, -12.536], [-3.259, -9.205, -12.553], [-6.334, -3.147, -12.53], [-3.24, -6.144, -12.511], [-3.07, -1.55, -11.497], [-6.146, -7.7, -11.466], [-6.155, -1.547, -11.493], [-3.081, -7.698, -11.432], [-3.072, -4.621, -11.408], [-6.148, -4.628, -11.391], [-4.612, -1.543, -10.402], [-7.688, -7.702, -10.378], [-1.538, -1.548, -10.37], [-4.619, -7.695, -10.341], [-4.61, -4.602, -10.333], [-7.691, -4.643, -10.332], [-4.612, -0.009, -9.288], [-1.539, -0.011, -9.269], [-4.613, -3.059, -9.264], [-1.536, -3.08, -9.266], [-7.691, -6.179, -9.254], [-4.614, -6.156, -9.254], [-6.15, -0.007, -8.184], [-6.159, -9.243, -8.18], [-6.153, -3.072, -8.176], [-3.074, -6.167, -8.169], [-3.076, -3.073, -8.174], [-6.154, -6.163, -8.168], [-3.076, -4.619, -7.086], [-3.076, -7.706, -7.083], [-6.155, -1.538, -7.082], [-6.155, -4.616, -7.085], [-3.077, -1.539, -7.08], [-6.155, -7.704, -7.082], [-4.616, -4.618, -5.995], [-7.694, -4.618, -5.994], [-1.537, -1.538, -5.992], [-4.616, -7.702, -5.993], [-4.616, -1.54, -5.991], [-7.695, -7.701, -5.992], [-1.539, -3.079, -4.9], [-1.539, -0.001, -4.898], [-4.617, -3.08, -4.9], [-4.617, -0.002, -4.898], [-7.696, -6.159, -4.902], [-4.617, -6.158, -4.902], [-6.157, -6.157, -3.81], [-6.157, -3.079, -3.81], [-3.079, -6.157, -3.81], [-3.079, -3.079, -3.81], [-3.079, 0.0, -3.81], [0.0, 0.0, -3.81], [-6.157, -4.618, -2.721], [-6.157, -1.539, -2.721], [-3.079, -4.618, -2.721], [-3.079, -1.539, -2.721], [-6.157, -7.696, -2.721], [-3.079, -7.696, -2.721], [-4.618, -7.696, -1.633], [-4.618, -4.618, -1.633], [-7.696, -7.696, -1.633], [-1.539, -4.618, -1.633], [-1.539, -1.539, -1.633], [-4.618, -1.539, -1.633], [-4.618, -6.157, -0.544], [-4.618, -3.079, -0.544], [-7.696, -6.157, -0.544], [-1.539, -3.079, -0.544], [-1.539, 0.0, -0.544], [-4.618, 0.0, -0.544], [-3.079, -9.236, 0.544], [-3.079, -6.157, 0.544], [-6.157, -9.236, 0.544], [-6.157, -6.157, 0.544], [-6.157, -3.079, 0.544], [-3.079, -3.079, 0.544], [-3.079, -7.696, 1.633], [-3.079, -4.618, 1.633], [-6.157, -7.696, 1.633], [-6.157, -4.618, 1.633], [-6.157, -1.539, 1.633], [-3.079, -1.539, 1.633], [-4.618, -1.539, 2.721], [-7.696, -7.696, 2.721], [-1.539, -1.539, 2.721], [-4.618, -7.696, 2.721], [-4.618, -4.618, 2.721], [-1.539, -4.618, 2.721], [-7.696, -9.236, 3.81], [-7.696, -6.157, 3.81], [-4.618, -9.236, 3.81], [-4.618, -6.157, 3.81], [-4.618, -3.079, 3.81], [-1.539, -3.079, 3.81], [-3.079, -3.078, 4.905], [-6.156, -9.237, 4.907], [-6.156, -3.082, 4.904], [-3.08, -9.237, 4.904], [-3.078, -6.156, 4.904], [-6.158, -6.16, 4.906], [-3.079, -7.696, 5.996], [-6.158, -1.543, 5.996], [-3.079, -4.615, 6.0], [-6.156, -4.622, 6.001], [-6.156, -7.699, 6.004], [-3.078, -1.539, 6.005], [-7.702, -7.701, 7.093], [-1.54, -4.615, 7.094], [-4.624, -1.538, 7.093], [-4.617, -4.624, 7.096], [-4.612, -7.693, 7.097], [-1.532, -1.546, 7.097], [-4.623, -3.081, 8.175], [-7.705, -6.158, 8.172], [-4.605, -9.237, 8.181], [-7.71, -9.238, 8.199], [-1.532, -3.082, 8.208], [-4.61, -6.159, 8.208], [-3.065, -0.005, 9.248], [-3.099, -3.09, 9.27], [-6.181, -6.15, 9.265], [-6.133, -3.081, 9.303], [-3.054, -6.163, 9.306], [-0.016, -0.002, 9.318], [-3.084, -1.54, 10.327], [-6.176, -7.701, 10.312], [-3.07, -4.612, 10.376], [-6.15, -4.631, 10.379], [-6.154, -1.548, 10.415], [-3.074, -7.696, 10.43], [-4.702, -7.482, 11.44], [-1.595, -1.758, 11.458], [-4.57, -1.325, 11.463], [-4.6, -4.876, 11.468], [-1.53, -4.382, 11.472], [-7.632, -7.926, 11.474], [-3.09, -0.075, 13.73], [-6.282, -5.647, 13.752], [-3.229, -3.626, 13.797], [-3.191, -7.445, 13.816], [-6.216, -1.863, 13.879], [-1.069, -0.022, 14.286], [-8.237, -9.178, 14.517], [-2.2, -5.562, 14.493], [-5.296, -3.839, 14.51], [-5.294, -7.376, 14.563], [-2.071, -1.945, 14.546], [-4.17, -1.898, 14.831], [-3.157, -0.023, 15.958], [-6.275, -5.618, 15.88], [-3.224, -3.762, 15.975], [-3.196, -7.457, 15.939], [-6.264, -1.838, 16.013], [-5.28, -7.402, 16.773], [-2.176, -5.561, 16.67], [-5.314, -3.801, 16.735], [-2.202, -1.925, 16.742], [-5.256, 0.006, 16.806], [-7.409, -3.7, 17.421], [-4.28, -1.916, 17.456], [-1.213, -0.112, 17.38], [-7.311, -7.444, 17.433], [-4.212, -5.555, 17.414], [-5.34, -7.446, 18.977], [-2.248, -5.576, 18.928], [-5.232, -3.711, 18.936], [-2.191, -1.915, 18.887], [-5.257, -0.114, 18.978], [-1.207, -0.051, 19.632], [-7.395, -7.465, 19.688], [-4.294, -5.584, 19.671], [-7.339, -3.783, 19.622], [-4.27, -1.907, 19.655], [-6.377, -5.604, 20.422], [-3.267, -3.797, 20.372], [-6.321, -1.902, 20.349], [-3.314, -0.011, 20.356], [-3.304, -7.449, 20.437], [-2.261, -1.804, 21.194], [-1.184, -0.001, 21.888], [-7.386, -7.458, 21.895], [-4.292, -5.594, 21.847], [-7.354, -3.803, 21.848], [-4.36, -1.928, 21.883], [-6.42, -1.945, 22.537], [-3.243, -0.144, 22.535], [-3.361, -7.411, 22.59], [-6.346, -5.572, 22.601], [-3.264, -3.77, 22.615]]}}, {"contact_face": "(111)", "contact_strains_percent": [-1.4, -2.4], "area_angstrom2": 75.8, "formula": "C72H61Er35Si80", "electron_barrier_eV": 0.36, "hole_barrier_eV": 1.86, "interface_energy_J_per_m2": 1.69, "rough_electron_barriers_at_the_semiconductors_upper_and_lower_faces_from_the_field_in_its_middle_eV": [0.11, 0.61], "k_mesh": [4, 2, 1], "largest_force_eV_per_angstrom": 0.069, "relaxation_settled": true, "thickest_mixed_layer_angstrom": 0.0, "contact_atoms": 96, "contact_atoms_over_3.6_angstrom_from_the_semiconductors": 63, "structure_from_the_learned_potential": {"lattice_angstrom": [[-6.157, 0.0, 0.0], [-3.079, -12.314, 0.0], [-0.505, -3.771, 36.602]], "species": ["H", "H", "H", "H", "H", "H", "H", "H", "H", "H", "H", "H", "H", "H", "H", "H", "H", "Er", "Er", "Er", "Er", "Er", "Er", "H", "Er", "Si", "Si", "Si", "Si", "Si", "Si", "Si", "Si", "C", "C", "C", "C", "C", "C", "C", "C", "Si", "Si", "Si", "Si", "Si", "Si", "Si", "Si", "C", "C", "C", "C", "C", "C", "C", "C", "Si", "Si", "Si", "Si", "Si", "Si", "Si", "Si", "C", "C", "C", "C", "C", "C", "C", "C", "Si", "Si", "Si", "Si", "Si", "Si", "Si", "Si", "C", "C", "C", "C", "C", "C", "C", "C", "Si", "Si", "Si", "Si", "Si", "Si", "Si", "Si", "C", "C", "C", "C", "C", "C", "C", "C", "Si", "Si", "Si", "Si", "Si", "Si", "Si", "Si", "C", "C", "C", "C", "C", "C", "C", "C", "Si", "Si", "Si", "Si", "Si", "Si", "Si", "Si", "C", "C", "C", "C", "C", "C", "C", "C", "Si", "Si", "Si", "Si", "Si", "Si", "Si", "Si", "C", "C", "C", "C", "C", "C", "C", "C", "Si", "Si", "Si", "Si", "Si", "Si", "Si", "Si", "C", "C", "C", "C", "C", "C", "C", "C", "Si", "Si", "Si", "Si", "Si", "Si", "Si", "Si", "Er", "Er", "Er", "Er", "Er", "Er", "Er", "H", "H", "H", "H", "H", "H", "H", "H", "H", "H", "H", "H", "H", "H", "H", "Er", "Er", "Er", "Er", "Er", "Er", "Er", "H", "H", "H", "H", "H", "H", "H", "H", "H", "H", "H", "H", "H", "H", "Er", "Er", "Er", "Er", "Er", "Er", "Er", "H", "H", "H", "H", "H", "H", "H", "H", "H", "H", "H", "H", "H", "H", "Er", "Er", "Er", "Er", "Er", "Er", "Er"], "cartesian_positions_angstrom": [[-6.161, -1.552, -15.15], [-6.152, -12.108, -15.141], [-3.075, -10.346, -15.102], [-6.154, -5.056, -15.087], [-6.182, -8.572, -14.996], [-3.081, -3.289, -14.981], [-3.11, -6.834, -14.964], [-4.205, -8.672, -13.591], [-1.185, -3.316, -13.604], [-3.899, -5.028, -13.579], [-3.933, -1.419, -13.584], [-7.286, -6.692, -13.563], [-7.021, -10.5, -13.57], [-4.28, -12.089, -13.57], [-5.05, -3.278, -13.493], [-8.213, -8.549, -13.412], [-5.127, -6.834, -13.282], [-6.12, -1.539, -12.979], [-3.028, -10.364, -12.901], [-6.102, -5.014, -12.886], [-6.192, -8.597, -12.72], [-3.106, -6.815, -12.632], [-3.121, -3.249, -12.56], [-8.261, -12.136, -12.335], [-6.187, -12.152, -12.26], [-1.282, -1.563, -10.402], [-1.318, -4.674, -10.374], [-4.872, -1.584, -10.368], [-4.36, -10.674, -10.352], [-4.851, -4.665, -10.341], [-7.94, -10.652, -10.319], [-4.845, -7.71, -10.297], [-7.472, -7.693, -10.293], [-7.693, -12.294, -9.346], [-4.622, -12.294, -9.343], [-1.538, -3.096, -9.305], [-4.626, -3.1, -9.275], [-7.687, -6.156, -9.222], [-4.626, -6.163, -9.221], [-4.613, -9.216, -9.191], [-7.696, -9.2, -9.174], [-6.156, -12.308, -8.236], [-3.076, -3.082, -8.213], [-3.08, -12.297, -8.208], [-3.078, -6.152, -8.164], [-6.165, -3.09, -8.172], [-6.152, -9.246, -8.125], [-3.079, -9.195, -8.119], [-6.157, -6.164, -8.12], [-3.078, -1.531, -7.132], [-6.16, -1.527, -7.114], [-3.078, -4.604, -7.094], [-3.079, -10.777, -7.087], [-6.157, -10.803, -7.087], [-6.16, -4.609, -7.066], [-6.155, -7.702, -7.046], [-3.08, -7.669, -7.046], [-4.615, -1.535, -6.013], [-1.544, -1.533, -6.01], [-7.696, -10.787, -5.991], [-4.619, -10.786, -5.991], [-4.613, -4.608, -5.989], [-1.546, -4.61, -5.986], [-7.696, -7.691, -5.968], [-4.617, -7.688, -5.966], [-7.697, -9.242, -4.9], [-1.54, -6.148, -4.893], [-1.542, -3.069, -4.908], [-4.618, -9.241, -4.9], [-4.618, -6.145, -4.894], [-4.616, -3.068, -4.908], [-4.618, -0.007, -4.905], [-1.54, -0.006, -4.904], [-6.157, -12.314, -3.81], [-6.157, -9.236, -3.81], [-6.157, -6.157, -3.81], [-3.079, -12.314, -3.81], [-3.079, -9.236, -3.81], [-3.079, -6.157, -3.81], [-3.079, -3.079, -3.81], [-6.157, -3.079, -3.81], [-6.157, -10.775, -2.721], [-6.157, -7.696, -2.721], [-6.157, -4.618, -2.721], [-3.079, -10.775, -2.721], [-3.079, -7.696, -2.721], [-3.079, -4.618, -2.721], [-3.079, -1.539, -2.721], [-6.157, -1.539, -2.721], [-1.539, -1.539, -1.633], [-4.618, -10.775, -1.633], [-4.618, -7.696, -1.633], [-4.618, -1.539, -1.633], [-7.696, -10.775, -1.633], [-7.696, -7.696, -1.633], [-1.539, -4.618, -1.633], [-4.618, -4.618, -1.633], [-1.539, 0.0, -0.544], [-4.618, -9.236, -0.544], [-4.618, -6.157, -0.544], [-4.618, 0.0, -0.544], [-7.696, -9.236, -0.544], [-1.539, -6.157, -0.544], [-1.539, -3.079, -0.544], [-4.618, -3.079, -0.544], [-6.157, -3.079, 0.544], [-3.079, -12.314, 0.544], [-3.079, -9.236, 0.544], [-3.079, -3.079, 0.544], [-6.157, -12.314, 0.544], [-6.157, -9.236, 0.544], [-6.157, -6.157, 0.544], [-3.079, -6.157, 0.544], [-6.157, -1.539, 1.633], [-3.079, -10.775, 1.633], [-3.079, -7.696, 1.633], [-3.079, -1.539, 1.633], [-6.157, -10.775, 1.633], [-6.157, -7.696, 1.633], [-6.157, -4.618, 1.633], [-3.079, -4.618, 1.633], [-4.618, -4.618, 2.721], [-4.618, -1.539, 2.721], [-7.696, -10.775, 2.721], [-1.539, -4.618, 2.721], [-1.539, -1.539, 2.721], [-4.618, -10.775, 2.721], [-4.618, -7.696, 2.721], [-7.696, -7.696, 2.721], [-4.618, -3.079, 3.81], [-7.696, -12.314, 3.81], [-7.696, -9.236, 3.81], [-1.539, -3.079, 3.81], [-4.618, -12.314, 3.81], [-4.618, -9.236, 3.81], [-4.618, -6.157, 3.81], [-1.539, -6.157, 3.81], [-3.078, -6.164, 4.894], [-3.07, -3.073, 4.9], [-6.148, -12.323, 4.9], [-6.156, -6.165, 4.895], [-6.164, -3.074, 4.898], [-3.087, -12.322, 4.898], [-3.083, -9.234, 4.896], [-6.153, -9.234, 4.898], [-6.165, -4.621, 5.972], [-3.066, -4.621, 5.975], [-3.098, -10.779, 5.977], [-6.143, -10.779, 5.982], [-3.084, -7.698, 6.0], [-6.15, -7.698, 6.006], [-6.172, -1.54, 6.011], [-3.062, -1.541, 6.019], [-7.703, -10.784, 7.013], [-4.617, -4.625, 7.022], [-4.622, -1.542, 7.074], [-1.536, -4.62, 7.071], [-7.699, -7.69, 7.079], [-4.619, -10.781, 7.094], [-4.612, -7.705, 7.112], [-1.533, -1.54, 7.156], [-7.706, -9.243, 8.088], [-7.706, -12.314, 8.118], [-4.622, -3.09, 8.119], [-4.608, -6.144, 8.129], [-7.693, -6.164, 8.194], [-1.529, -3.111, 8.22], [-4.617, -9.24, 8.232], [-4.615, -12.296, 8.254], [-6.236, -9.492, 9.209], [-3.133, -3.336, 9.22], [-6.121, -5.921, 9.225], [-3.093, -5.857, 9.232], [-6.235, -12.052, 9.241], [-6.089, -3.378, 9.246], [-3.006, -9.478, 9.241], [-9.161, -12.052, 9.275], [-4.641, -1.75, 11.433], [-7.732, -7.169, 11.421], [-7.672, -10.623, 11.552], [-4.666, -8.78, 11.573], [-1.589, -3.575, 11.613], [-4.664, -5.256, 11.612], [-1.579, -0.049, 11.694], [-5.645, -10.56, 12.222], [-6.735, -5.371, 12.357], [-3.608, -7.04, 12.358], [-0.53, -1.828, 12.372], [-3.524, -10.572, 12.39], [-3.639, -3.494, 12.396], [-6.745, -8.78, 12.404], [-3.668, -0.119, 12.446], [-7.737, -7.085, 13.73], [-4.664, -1.791, 13.75], [-4.652, -8.842, 13.785], [-1.578, -3.56, 13.806], [-7.709, -10.598, 13.807], [-4.66, -5.306, 13.806], [-1.579, -0.023, 13.862], [-3.614, -7.071, 14.591], [-6.706, -5.332, 14.6], [-3.626, -3.545, 14.608], [-0.535, -1.809, 14.617], [-6.703, -8.819, 14.626], [-3.598, -10.587, 14.648], [-3.639, -0.061, 14.655], [-2.583, -8.826, 15.426], [-5.658, -7.078, 15.423], [-2.592, -5.315, 15.416], [-5.675, -0.043, 15.444], [-5.664, -10.594, 15.423], [-5.67, -3.571, 15.424], [-2.582, -1.802, 15.438], [-3.622, -0.036, 16.894], [-3.623, -10.594, 16.886], [-6.695, -8.832, 16.876], [-3.614, -3.557, 16.872], [-0.54, -1.798, 16.882], [-3.615, -7.074, 16.863], [-6.69, -5.317, 16.866], [-2.583, -1.797, 17.681], [-5.667, -0.041, 17.695], [-5.667, -10.591, 17.695], [-2.58, -5.319, 17.662], [-5.658, -3.56, 17.672], [-2.585, -8.836, 17.68], [-5.655, -7.078, 17.673], [-7.713, -10.595, 18.51], [-4.629, -8.834, 18.503], [-7.702, -7.077, 18.476], [-4.629, -1.802, 18.498], [-1.557, -0.038, 18.505], [-4.624, -5.317, 18.484], [-1.546, -3.56, 18.476], [-2.575, -1.782, 19.937], [-5.667, -0.044, 19.97], [-5.67, -10.579, 19.971], [-2.573, -5.318, 19.917], [-5.652, -3.56, 19.929], [-2.583, -8.844, 19.942], [-5.655, -7.076, 19.946], [-1.559, -3.555, 20.714], [-4.6, -1.821, 20.735], [-1.564, -0.032, 20.736], [-7.731, -7.079, 20.698], [-4.59, -5.31, 20.727], [-7.728, -10.595, 20.741], [-4.598, -8.824, 20.738]]}, "structure_relaxed_in_r2scan": {"lattice_angstrom": [[-6.157, 0.0, 0.0], [-3.079, -12.314, 0.0], [-0.451, -3.866, 36.186]], "species": ["H", "H", "H", "H", "H", "H", "H", "H", "H", "H", "H", "H", "H", "H", "H", "H", "H", "Er", "Er", "Er", "Er", "Er", "Er", "H", "Er", "Si", "Si", "Si", "Si", "Si", "Si", "Si", "Si", "C", "C", "C", "C", "C", "C", "C", "C", "Si", "Si", "Si", "Si", "Si", "Si", "Si", "Si", "C", "C", "C", "C", "C", "C", "C", "C", "Si", "Si", "Si", "Si", "Si", "Si", "Si", "Si", "C", "C", "C", "C", "C", "C", "C", "C", "Si", "Si", "Si", "Si", "Si", "Si", "Si", "Si", "C", "C", "C", "C", "C", "C", "C", "C", "Si", "Si", "Si", "Si", "Si", "Si", "Si", "Si", "C", "C", "C", "C", "C", "C", "C", "C", "Si", "Si", "Si", "Si", "Si", "Si", "Si", "Si", "C", "C", "C", "C", "C", "C", "C", "C", "Si", "Si", "Si", "Si", "Si", "Si", "Si", "Si", "C", "C", "C", "C", "C", "C", "C", "C", "Si", "Si", "Si", "Si", "Si", "Si", "Si", "Si", "C", "C", "C", "C", "C", "C", "C", "C", "Si", "Si", "Si", "Si", "Si", "Si", "Si", "Si", "C", "C", "C", "C", "C", "C", "C", "C", "Si", "Si", "Si", "Si", "Si", "Si", "Si", "Si", "Er", "Er", "Er", "Er", "Er", "Er", "Er", "H", "H", "H", "H", "H", "H", "H", "H", "H", "H", "H", "H", "H", "H", "H", "Er", "Er", "Er", "Er", "Er", "Er", "Er", "H", "H", "H", "H", "H", "H", "H", "H", "H", "H", "H", "H", "H", "H", "Er", "Er", "Er", "Er", "Er", "Er", "Er", "H", "H", "H", "H", "H", "H", "H", "H", "H", "H", "H", "H", "H", "H", "Er", "Er", "Er", "Er", "Er", "Er", "Er"], "cartesian_positions_angstrom": [[-6.204, -1.448, -15.073], [-6.187, -12.037, -14.857], [-3.119, -10.248, -14.99], [-6.198, -4.994, -15.042], [-6.227, -8.475, -14.931], [-3.096, -3.221, -14.867], [-3.16, -6.75, -14.867], [-4.221, -8.529, -13.501], [-1.18, -3.207, -13.53], [-4.001, -4.928, -13.529], [-4.036, -1.47, -13.533], [-7.257, -6.634, -13.504], [-7.11, -10.354, -13.517], [-4.213, -11.996, -13.507], [-5.211, -3.169, -12.228], [-8.248, -8.472, -13.407], [-5.17, -6.696, -12.71], [-6.115, -1.468, -12.933], [-3.045, -10.264, -12.803], [-6.106, -4.894, -12.887], [-6.217, -8.472, -12.708], [-3.129, -6.747, -12.587], [-3.158, -3.19, -12.474], [-8.286, -12.054, -12.308], [-6.236, -12.054, -12.503], [-1.334, -1.53, -10.417], [-1.336, -4.665, -10.396], [-4.834, -1.522, -10.389], [-4.424, -10.728, -10.353], [-4.828, -4.692, -10.367], [-7.894, -10.685, -10.329], [-4.798, -7.774, -10.312], [-7.514, -7.723, -10.31], [-7.701, -12.294, -9.299], [-4.611, -12.312, -9.298], [-1.534, -3.088, -9.321], [-4.623, -3.094, -9.321], [-7.684, -6.163, -9.25], [-4.625, -6.194, -9.251], [-4.619, -9.26, -9.186], [-7.695, -9.223, -9.179], [-6.157, -12.315, -8.214], [-3.079, -3.087, -8.232], [-3.08, -12.304, -8.177], [-3.077, -6.165, -8.188], [-6.16, -3.088, -8.193], [-6.156, -9.264, -8.125], [-3.08, -9.219, -8.124], [-6.155, -6.177, -8.144], [-3.08, -1.548, -7.12], [-6.155, -1.544, -7.1], [-3.079, -4.613, -7.107], [-3.078, -10.781, -7.064], [-6.157, -10.807, -7.065], [-6.155, -4.617, -7.083], [-6.155, -7.707, -7.052], [-3.078, -7.68, -7.055], [-4.612, -1.544, -6.006], [-1.545, -1.544, -6.009], [-7.695, -10.789, -5.982], [-4.619, -10.787, -5.983], [-4.611, -4.614, -5.998], [-1.544, -4.615, -6.0], [-7.696, -7.696, -5.976], [-4.616, -7.692, -5.976], [-7.696, -9.241, -4.894], [-1.54, -6.152, -4.896], [-1.541, -3.078, -4.905], [-4.617, -9.24, -4.894], [-4.617, -6.15, -4.895], [-4.615, -3.078, -4.904], [-4.617, -0.011, -4.897], [-1.54, -0.011, -4.898], [-6.157, -12.314, -3.81], [-6.157, -9.236, -3.81], [-6.157, -6.157, -3.81], [-3.079, -12.314, -3.81], [-3.079, -9.236, -3.81], [-3.079, -6.157, -3.81], [-3.079, -3.079, -3.81], [-6.157, -3.079, -3.81], [-6.157, -10.775, -2.721], [-6.157, -7.696, -2.721], [-6.157, -4.618, -2.721], [-3.079, -10.775, -2.721], [-3.079, -7.696, -2.721], [-3.079, -4.618, -2.721], [-3.079, -1.539, -2.721], [-6.157, -1.539, -2.721], [-1.539, -1.539, -1.633], [-4.618, -10.775, -1.633], [-4.618, -7.696, -1.633], [-4.618, -1.539, -1.633], [-7.696, -10.775, -1.633], [-7.696, -7.696, -1.633], [-1.539, -4.618, -1.633], [-4.618, -4.618, -1.633], [-1.539, 0.0, -0.544], [-4.618, -9.236, -0.544], [-4.618, -6.157, -0.544], [-4.618, 0.0, -0.544], [-7.696, -9.236, -0.544], [-1.539, -6.157, -0.544], [-1.539, -3.079, -0.544], [-4.618, -3.079, -0.544], [-6.157, -3.079, 0.544], [-3.079, -12.314, 0.544], [-3.079, -9.236, 0.544], [-3.079, -3.079, 0.544], [-6.157, -12.314, 0.544], [-6.157, -9.236, 0.544], [-6.157, -6.157, 0.544], [-3.079, -6.157, 0.544], [-6.157, -1.539, 1.633], [-3.079, -10.775, 1.633], [-3.079, -7.696, 1.633], [-3.079, -1.539, 1.633], [-6.157, -10.775, 1.633], [-6.157, -7.696, 1.633], [-6.157, -4.618, 1.633], [-3.079, -4.618, 1.633], [-4.618, -4.618, 2.721], [-4.618, -1.539, 2.721], [-7.696, -10.775, 2.721], [-1.539, -4.618, 2.721], [-1.539, -1.539, 2.721], [-4.618, -10.775, 2.721], [-4.618, -7.696, 2.721], [-7.696, -7.696, 2.721], [-4.618, -3.079, 3.81], [-7.696, -12.314, 3.81], [-7.696, -9.236, 3.81], [-1.539, -3.079, 3.81], [-4.618, -12.314, 3.81], [-4.618, -9.236, 3.81], [-4.618, -6.157, 3.81], [-1.539, -6.157, 3.81], [-3.08, -6.16, 4.898], [-3.073, -3.071, 4.902], [-6.149, -12.32, 4.905], [-6.154, -6.161, 4.9], [-6.162, -3.071, 4.9], [-3.087, -12.32, 4.899], [-3.085, -9.23, 4.898], [-6.15, -9.229, 4.902], [-6.157, -4.615, 5.974], [-3.072, -4.615, 5.977], [-3.097, -10.775, 5.974], [-6.143, -10.774, 5.984], [-3.086, -7.695, 6.005], [-6.147, -7.693, 6.014], [-6.171, -1.538, 6.014], [-3.066, -1.539, 6.025], [-7.705, -10.773, 7.018], [-4.614, -4.617, 7.045], [-4.626, -1.54, 7.085], [-1.533, -4.615, 7.062], [-7.701, -7.688, 7.083], [-4.614, -10.772, 7.1], [-4.61, -7.693, 7.132], [-1.532, -1.538, 7.16], [-7.709, -9.247, 8.105], [-7.712, -12.299, 8.114], [-4.623, -3.085, 8.144], [-4.605, -6.12, 8.175], [-7.693, -6.15, 8.159], [-1.526, -3.116, 8.212], [-4.612, -9.241, 8.233], [-4.614, -12.288, 8.252], [-6.232, -9.466, 9.237], [-3.12, -3.263, 9.254], [-6.163, -5.981, 9.25], [-3.052, -5.92, 9.276], [-6.244, -12.067, 9.253], [-6.102, -3.334, 9.29], [-3.01, -9.432, 9.276], [-9.159, -12.08, 9.29], [-4.66, -1.752, 11.455], [-7.772, -7.191, 11.517], [-7.686, -10.633, 11.56], [-4.701, -8.804, 11.585], [-1.645, -3.588, 11.632], [-4.718, -5.297, 11.599], [-1.606, -0.082, 11.638], [-5.66, -10.599, 12.017], [-6.754, -5.367, 12.301], [-3.645, -7.047, 12.32], [-0.535, -1.858, 12.308], [-3.575, -10.593, 12.313], [-3.682, -3.539, 12.323], [-6.749, -8.81, 12.374], [-3.663, -0.12, 12.387], [-7.757, -7.097, 13.704], [-4.682, -1.815, 13.689], [-4.678, -8.886, 13.74], [-1.594, -3.571, 13.758], [-7.709, -10.615, 13.756], [-4.681, -5.327, 13.738], [-1.602, -0.018, 13.77], [-3.626, -7.087, 14.507], [-6.722, -5.339, 14.514], [-3.645, -3.565, 14.511], [-0.539, -1.812, 14.512], [-6.729, -8.806, 14.554], [-3.589, -10.605, 14.553], [-3.664, -0.107, 14.556], [-2.601, -8.836, 15.29], [-5.672, -7.079, 15.286], [-2.615, -5.324, 15.282], [-5.687, -0.062, 15.31], [-5.669, -10.611, 15.26], [-5.695, -3.579, 15.277], [-2.594, -1.826, 15.296], [-3.61, -0.051, 16.74], [-3.614, -10.615, 16.732], [-6.691, -8.851, 16.735], [-3.615, -3.572, 16.713], [-0.545, -1.805, 16.72], [-3.62, -7.092, 16.708], [-6.696, -5.32, 16.717], [-2.588, -1.808, 17.491], [-5.658, -0.055, 17.518], [-5.656, -10.608, 17.498], [-2.6, -5.33, 17.475], [-5.666, -3.564, 17.478], [-2.584, -8.846, 17.487], [-5.657, -7.091, 17.48], [-7.706, -10.598, 18.262], [-4.626, -8.842, 18.259], [-7.703, -7.075, 18.248], [-4.629, -1.824, 18.269], [-1.55, -0.055, 18.27], [-4.638, -5.328, 18.26], [-1.547, -3.578, 18.254], [-2.57, -1.802, 19.704], [-5.664, -0.073, 19.747], [-5.665, -10.59, 19.726], [-2.56, -5.315, 19.699], [-5.645, -3.581, 19.693], [-2.571, -8.844, 19.709], [-5.643, -7.077, 19.672], [-1.552, -3.55, 20.457], [-4.584, -1.866, 20.462], [-1.575, -0.05, 20.45], [-7.71, -7.081, 20.435], [-4.583, -5.345, 20.48], [-7.726, -10.601, 20.433], [-4.589, -8.804, 20.46]]}}, {"contact_face": "(110)", "contact_strains_percent": [4.5, -1.4], "area_angstrom2": 56.9, "formula": "C54H42Er23Si61", "electron_barrier_eV": 0.36, "hole_barrier_eV": 1.86, "interface_energy_J_per_m2": 2.36, "rough_electron_barriers_at_the_semiconductors_upper_and_lower_faces_from_the_field_in_its_middle_eV": [0.16, 0.57], "k_mesh": [4, 4, 1], "largest_force_eV_per_angstrom": 0.093, "relaxation_settled": true, "thickest_mixed_layer_angstrom": 0.5, "contact_atoms": 65, "contact_atoms_over_3.6_angstrom_from_the_semiconductors": 42, "structure_from_the_learned_potential": {"lattice_angstrom": [[6.157, 0.0, 0.0], [0.0, 9.236, 0.0], [-0.385, -1.695, 36.284]], "species": ["Er", "Er", "H", "H", "H", "H", "H", "Er", "H", "H", "H", "H", "H", "H", "H", "Er", "Er", "Er", "Er", "Si", "Si", "Si", "Si", "Si", "Si", "C", "C", "C", "C", "C", "C", "Si", "Si", "Si", "Si", "Si", "Si", "C", "C", "C", "C", "C", "C", "Si", "Si", "Si", "Si", "Si", "Si", "C", "C", "C", "C", "C", "C", "Si", "Si", "Si", "Si", "Si", "Si", "C", "C", "C", "C", "C", "C", "Si", "Si", "Si", "Si", "Si", "Si", "C", "C", "C", "C", "C", "C", "Si", "Si", "Si", "Si", "Si", "Si", "C", "C", "C", "C", "C", "C", "Si", "Si", "Si", "Si", "Si", "Si", "C", "C", "C", "C", "C", "C", "Si", "Si", "Si", "Si", "Si", "Si", "C", "C", "C", "C", "C", "C", "Si", "Si", "Si", "Si", "Si", "Si", "C", "C", "C", "C", "C", "C", "Si", "Si", "Si", "Si", "Si", "Si", "Er", "Si", "Er", "Er", "Er", "H", "H", "H", "H", "H", "H", "H", "H", "H", "H", "Er", "Er", "H", "Er", "H", "Er", "Er", "Er", "H", "H", "H", "H", "H", "H", "Er", "Er", "Er", "H", "H", "H", "H", "H", "H", "Er", "Er", "Er", "H", "H", "H", "H", "H", "H"], "cartesian_positions_angstrom": [[5.807, 6.356, -15.042], [3.692, 0.172, -14.954], [3.718, 7.119, -14.952], [3.708, 2.455, -14.938], [1.731, 5.589, -14.935], [5.803, 8.634, -14.933], [5.704, 4.045, -14.926], [1.638, 3.28, -14.919], [1.598, 0.987, -14.874], [2.844, 4.2, -13.38], [4.782, 1.004, -13.328], [2.556, 8.58, -13.293], [0.698, 7.129, -13.289], [4.854, 5.552, -13.258], [0.551, 2.435, -13.216], [2.819, 6.405, -13.026], [4.675, 3.139, -13.001], [0.567, 0.239, -12.806], [6.082, 6.124, -11.529], [1.846, 1.522, -10.392], [4.39, 1.57, -10.372], [4.265, 7.773, -10.357], [1.871, 4.584, -10.328], [1.861, 7.76, -10.306], [4.239, 4.529, -10.28], [4.617, 6.167, -9.294], [1.556, 3.047, -9.272], [1.521, 6.169, -9.266], [4.599, 0.035, -9.259], [1.578, 0.037, -9.23], [4.593, 3.046, -9.202], [0.006, 0.015, -8.21], [0.005, 3.07, -8.206], [6.148, 6.163, -8.186], [3.075, 6.165, -8.173], [3.066, 3.061, -8.126], [3.089, 0.024, -8.126], [0.0, 4.62, -7.108], [6.154, 7.704, -7.107], [0.003, 1.54, -7.092], [3.073, 4.628, -7.079], [3.084, 7.697, -7.075], [3.075, 1.541, -7.036], [4.621, 4.62, -5.997], [1.536, 7.698, -5.996], [1.532, 4.624, -5.994], [4.624, 7.698, -5.991], [4.628, 1.542, -5.983], [1.529, 1.538, -5.978], [1.535, 3.084, -4.9], [1.535, 6.16, -4.903], [1.535, -0.004, -4.898], [4.621, 3.083, -4.9], [4.621, 6.158, -4.904], [4.622, 0.0, -4.899], [3.079, 0.0, -3.81], [3.079, 3.079, -3.81], [3.079, 6.157, -3.81], [6.157, 0.0, -3.81], [6.157, 3.079, -3.81], [6.157, 6.157, -3.81], [3.079, 1.539, -2.721], [3.079, 4.618, -2.721], [3.079, 7.696, -2.721], [6.157, 1.539, -2.721], [6.157, 4.618, -2.721], [6.157, 7.696, -2.721], [4.618, 7.696, -1.633], [4.618, 1.539, -1.633], [4.618, 4.618, -1.633], [1.539, 7.696, -1.633], [1.539, 1.539, -1.633], [1.539, 4.618, -1.633], [4.618, 0.0, -0.544], [4.618, 3.079, -0.544], [4.618, 6.157, -0.544], [1.539, 0.0, -0.544], [1.539, 3.079, -0.544], [1.539, 6.157, -0.544], [0.0, 6.157, 0.544], [0.0, 0.0, 0.544], [0.0, 3.079, 0.544], [3.079, 6.157, 0.544], [3.079, 0.0, 0.544], [3.079, 3.079, 0.544], [0.0, 7.696, 1.633], [0.0, 1.539, 1.633], [0.0, 4.618, 1.633], [3.079, 7.696, 1.633], [3.079, 1.539, 1.633], [3.079, 4.618, 1.633], [1.539, 4.618, 2.721], [1.539, 7.696, 2.721], [1.539, 1.539, 2.721], [4.618, 4.618, 2.721], [4.618, 7.696, 2.721], [4.618, 1.539, 2.721], [1.539, 6.157, 3.81], [1.539, 0.0, 3.81], [1.539, 3.079, 3.81], [4.618, 6.157, 3.81], [4.618, 0.0, 3.81], [4.618, 3.079, 3.81], [3.076, 3.066, 4.9], [3.071, 6.156, 4.886], [3.077, 0.007, 4.903], [6.16, 3.068, 4.897], [6.165, 6.158, 4.889], [6.16, 0.004, 4.904], [3.065, 4.61, 5.963], [0.006, 4.611, 5.965], [3.073, 7.701, 5.975], [0.015, 7.699, 5.988], [0.005, 1.538, 6.028], [3.074, 1.536, 6.039], [4.613, 4.626, 7.015], [4.614, 7.668, 7.036], [1.534, 4.61, 7.058], [1.557, 7.695, 7.085], [4.629, 1.546, 7.129], [1.531, 1.539, 7.139], [4.616, 6.144, 8.112], [1.559, 6.15, 8.124], [4.642, 9.172, 8.147], [4.605, 3.141, 8.153], [1.511, 3.089, 8.236], [1.55, 9.224, 8.266], [3.095, 5.949, 9.189], [0.008, 6.089, 9.214], [6.101, 8.823, 9.272], [3.111, 3.43, 9.268], [3.2, 9.149, 9.3], [6.062, 3.493, 9.294], [1.428, 1.554, 10.54], [3.153, 7.51, 11.039], [4.569, 1.796, 11.778], [2.308, 4.647, 11.927], [0.152, 7.642, 11.924], [4.348, 3.899, 12.169], [0.458, 2.768, 12.218], [0.254, 0.61, 12.23], [2.555, 2.313, 12.26], [0.396, 5.526, 12.302], [3.247, 5.438, 13.752], [5.396, 6.996, 13.81], [3.392, 0.737, 13.85], [1.243, 8.465, 13.885], [5.328, 2.35, 13.927], [5.397, 4.677, 13.922], [1.288, 1.588, 13.934], [1.359, 3.884, 13.962], [3.314, 7.709, 13.956], [4.333, 6.141, 15.55], [2.38, 4.689, 15.755], [4.356, 1.554, 15.751], [0.201, 7.709, 15.748], [2.244, 6.98, 15.772], [4.408, 3.792, 15.755], [0.274, 0.759, 15.755], [0.329, 5.426, 15.765], [2.305, 2.39, 15.765], [4.314, 8.561, 15.768], [5.4, 4.649, 17.59], [1.276, 1.572, 17.618], [3.32, 7.736, 17.626], [5.412, 6.946, 17.647], [1.317, 3.867, 17.591], [3.341, 0.772, 17.619], [3.317, 5.452, 17.651], [5.368, 2.37, 17.613], [1.246, 8.522, 17.611], [2.315, 4.643, 19.451], [4.352, 1.571, 19.458], [0.249, 7.74, 19.48], [2.309, 6.934, 19.466], [4.381, 3.846, 19.432], [0.262, 0.776, 19.485], [0.26, 5.467, 19.425], [2.287, 2.372, 19.485], [4.333, 8.534, 19.477]]}, "structure_relaxed_in_r2scan": {"lattice_angstrom": [[6.157, 0.0, 0.0], [0.0, 9.236, 0.0], [-0.335, -1.628, 35.863]], "species": ["Er", "Er", "H", "H", "H", "H", "H", "Er", "H", "H", "H", "H", "H", "H", "H", "Er", "Er", "Er", "Er", "Si", "Si", "Si", "Si", "Si", "Si", "C", "C", "C", "C", "C", "C", "Si", "Si", "Si", "Si", "Si", "Si", "C", "C", "C", "C", "C", "C", "Si", "Si", "Si", "Si", "Si", "Si", "C", "C", "C", "C", "C", "C", "Si", "Si", "Si", "Si", "Si", "Si", "C", "C", "C", "C", "C", "C", "Si", "Si", "Si", "Si", "Si", "Si", "C", "C", "C", "C", "C", "C", "Si", "Si", "Si", "Si", "Si", "Si", "C", "C", "C", "C", "C", "C", "Si", "Si", "Si", "Si", "Si", "Si", "C", "C", "C", "C", "C", "C", "Si", "Si", "Si", "Si", "Si", "Si", "C", "C", "C", "C", "C", "C", "Si", "Si", "Si", "Si", "Si", "Si", "C", "C", "C", "C", "C", "C", "Si", "Si", "Si", "Si", "Si", "Si", "Er", "Si", "Er", "Er", "Er", "H", "H", "H", "H", "H", "H", "H", "H", "H", "H", "Er", "Er", "H", "Er", "H", "Er", "Er", "Er", "H", "H", "H", "H", "H", "H", "Er", "Er", "Er", "H", "H", "H", "H", "H", "H", "Er", "Er", "Er", "H", "H", "H", "H", "H", "H"], "cartesian_positions_angstrom": [[5.768, 6.299, -14.912], [3.644, 0.094, -14.838], [3.699, 7.084, -14.842], [3.673, 2.393, -14.786], [1.678, 5.538, -14.801], [5.732, 8.561, -14.835], [5.7, 4.009, -14.796], [1.615, 3.262, -14.793], [1.587, 0.94, -14.754], [2.872, 4.132, -13.299], [4.732, 0.95, -13.261], [2.505, 8.501, -13.229], [0.661, 7.08, -13.207], [4.82, 5.52, -13.143], [0.494, 2.314, -13.252], [2.782, 6.32, -12.915], [4.711, 3.077, -12.908], [0.498, 0.182, -12.718], [6.057, 6.102, -11.484], [1.787, 1.514, -10.454], [4.448, 1.579, -10.398], [4.304, 7.81, -10.38], [1.877, 4.604, -10.356], [1.822, 7.762, -10.336], [4.285, 4.494, -10.28], [4.626, 6.169, -9.325], [1.562, 3.053, -9.308], [1.526, 6.175, -9.278], [4.589, 0.042, -9.255], [1.595, 0.031, -9.234], [4.587, 3.035, -9.176], [0.012, 0.014, -8.222], [0.014, 3.076, -8.216], [6.156, 6.167, -8.185], [3.079, 6.166, -8.185], [3.059, 3.054, -8.132], [3.087, 0.026, -8.123], [0.006, 4.621, -7.105], [6.156, 7.708, -7.104], [0.008, 1.542, -7.099], [3.074, 4.628, -7.083], [3.09, 7.693, -7.074], [3.069, 1.542, -7.029], [4.624, 4.62, -6.002], [1.538, 7.697, -5.998], [1.534, 4.627, -5.996], [4.627, 7.698, -5.993], [4.629, 1.545, -5.99], [1.527, 1.538, -5.979], [1.535, 3.085, -4.898], [1.536, 6.161, -4.899], [1.535, -0.004, -4.895], [4.622, 3.084, -4.899], [4.623, 6.157, -4.901], [4.623, 0.002, -4.898], [3.079, 0.0, -3.81], [3.079, 3.079, -3.81], [3.079, 6.157, -3.81], [6.157, 0.0, -3.81], [6.157, 3.079, -3.81], [6.157, 6.157, -3.81], [3.079, 1.539, -2.721], [3.079, 4.618, -2.721], [3.079, 7.696, -2.721], [6.157, 1.539, -2.721], [6.157, 4.618, -2.721], [6.157, 7.696, -2.721], [4.618, 7.696, -1.633], [4.618, 1.539, -1.633], [4.618, 4.618, -1.633], [1.539, 7.696, -1.633], [1.539, 1.539, -1.633], [1.539, 4.618, -1.633], [4.618, 0.0, -0.544], [4.618, 3.079, -0.544], [4.618, 6.157, -0.544], [1.539, 0.0, -0.544], [1.539, 3.079, -0.544], [1.539, 6.157, -0.544], [0.0, 6.157, 0.544], [0.0, 0.0, 0.544], [0.0, 3.079, 0.544], [3.079, 6.157, 0.544], [3.079, 0.0, 0.544], [3.079, 3.079, 0.544], [0.0, 7.696, 1.633], [0.0, 1.539, 1.633], [0.0, 4.618, 1.633], [3.079, 7.696, 1.633], [3.079, 1.539, 1.633], [3.079, 4.618, 1.633], [1.539, 4.618, 2.721], [1.539, 7.696, 2.721], [1.539, 1.539, 2.721], [4.618, 4.618, 2.721], [4.618, 7.696, 2.721], [4.618, 1.539, 2.721], [1.539, 6.157, 3.81], [1.539, 0.0, 3.81], [1.539, 3.079, 3.81], [4.618, 6.157, 3.81], [4.618, 0.0, 3.81], [4.618, 3.079, 3.81], [3.075, 3.066, 4.905], [3.069, 6.157, 4.89], [3.077, 0.008, 4.908], [6.159, 3.07, 4.902], [6.165, 6.16, 4.895], [6.158, 0.003, 4.911], [3.062, 4.61, 5.967], [0.003, 4.612, 5.975], [3.071, 7.7, 5.978], [0.012, 7.697, 5.995], [0.002, 1.541, 6.032], [3.074, 1.536, 6.045], [4.605, 4.628, 7.025], [4.608, 7.67, 7.047], [1.535, 4.61, 7.071], [1.556, 7.694, 7.098], [4.627, 1.547, 7.141], [1.528, 1.537, 7.153], [4.606, 6.141, 8.121], [1.556, 6.148, 8.128], [4.65, 9.174, 8.158], [4.588, 3.146, 8.165], [1.507, 3.094, 8.257], [1.547, 9.214, 8.283], [3.081, 5.967, 9.232], [0.006, 6.088, 9.225], [6.098, 8.806, 9.294], [3.1, 3.409, 9.317], [3.215, 9.184, 9.332], [6.055, 3.452, 9.308], [1.443, 1.523, 10.562], [3.163, 7.546, 11.063], [4.603, 1.853, 11.794], [2.32, 4.641, 11.941], [0.149, 7.655, 11.96], [4.34, 3.906, 12.177], [0.556, 2.923, 12.143], [0.324, 0.665, 12.208], [2.556, 2.194, 12.233], [0.391, 5.555, 12.25], [3.296, 5.442, 13.69], [5.39, 6.978, 13.768], [3.384, 0.754, 13.809], [1.264, 8.495, 13.804], [5.361, 2.4, 13.863], [5.43, 4.694, 13.884], [1.297, 1.614, 13.898], [1.374, 3.89, 13.891], [3.334, 7.704, 13.948], [4.315, 6.142, 15.484], [2.347, 4.69, 15.64], [4.378, 1.553, 15.629], [0.274, 7.748, 15.646], [2.262, 6.956, 15.676], [4.389, 3.798, 15.623], [0.264, 0.761, 15.645], [0.33, 5.466, 15.659], [2.337, 2.423, 15.664], [4.366, 8.571, 15.653], [5.403, 4.656, 17.432], [1.286, 1.576, 17.458], [3.336, 7.774, 17.454], [5.418, 6.956, 17.465], [1.315, 3.87, 17.412], [3.346, 0.781, 17.447], [3.326, 5.465, 17.47], [5.38, 2.389, 17.433], [1.276, 8.543, 17.438], [2.33, 4.651, 19.206], [4.361, 1.597, 19.226], [0.251, 7.764, 19.242], [2.289, 6.934, 19.239], [4.361, 3.845, 19.217], [0.249, 0.781, 19.281], [0.297, 5.489, 19.203], [2.324, 2.397, 19.257], [4.365, 8.561, 19.268]]}}, {"contact_face": "(111)", "contact_strains_percent": [3.3, -5.0], "area_angstrom2": 66.3, "formula": "C70H57Er30Si77", "electron_barrier_eV": 0.45, "hole_barrier_eV": 1.77, "interface_energy_J_per_m2": 1.88, "rough_electron_barriers_at_the_semiconductors_upper_and_lower_faces_from_the_field_in_its_middle_eV": [0.65, 0.24], "k_mesh": [4, 4, 1], "largest_force_eV_per_angstrom": 0.094, "relaxation_settled": true, "thickest_mixed_layer_angstrom": 0.0, "contact_atoms": 87, "contact_atoms_over_3.6_angstrom_from_the_semiconductors": 57, "structure_from_the_learned_potential": {"lattice_angstrom": [[3.079, 6.157, 0.0], [-9.236, 3.079, 0.0], [-3.504, 2.134, 38.735]], "species": ["H", "H", "H", "H", "H", "H", "H", "H", "H", "H", "H", "H", "H", "H", "H", "H", "Er", "Er", "Er", "Er", "Er", "Er", "Si", "Si", "Si", "Si", "Si", "Si", "Si", "C", "C", "C", "C", "C", "C", "C", "Si", "Si", "Si", "Si", "Si", "Si", "Si", "C", "C", "C", "C", "C", "C", "C", "Si", "Si", "Si", "Si", "Si", "Si", "Si", "C", "C", "C", "C", "C", "C", "C", "Si", "Si", "Si", "Si", "Si", "Si", "Si", "C", "C", "C", "C", "C", "C", "C", "Si", "Si", "Si", "Si", "Si", "Si", "Si", "C", "C", "C", "C", "C", "C", "C", "Si", "Si", "Si", "Si", "Si", "Si", "Si", "C", "C", "C", "C", "C", "C", "C", "Si", "Si", "Si", "Si", "Si", "Si", "Si", "C", "C", "C", "C", "C", "C", "C", "Si", "Si", "Si", "Si", "Si", "Si", "Si", "C", "C", "C", "C", "C", "C", "C", "Si", "Si", "Si", "Si", "Si", "Si", "Si", "C", "C", "C", "C", "C", "C", "C", "Si", "Si", "Si", "Si", "Si", "Si", "Si", "C", "C", "C", "C", "C", "C", "C", "Si", "Si", "Si", "Si", "Si", "Si", "Si", "H", "Er", "Er", "Er", "Er", "Er", "Er", "H", "H", "H", "H", "H", "H", "H", "H", "H", "H", "H", "H", "H", "H", "H", "Er", "Er", "Er", "Er", "Er", "Er", "H", "H", "H", "H", "H", "H", "H", "H", "H", "H", "H", "H", "Er", "Er", "Er", "Er", "Er", "Er", "H", "H", "H", "H", "H", "H", "H", "H", "H", "H", "H", "H", "H", "Er", "Er", "Er", "Er", "Er", "Er"], "cartesian_positions_angstrom": [[-1.203, 5.597, -22.638], [-3.404, 8.817, -22.321], [-3.147, 4.564, -17.113], [-1.63, 7.639, -17.087], [0.418, 4.556, -17.08], [-6.773, 4.571, -17.049], [-1.103, 1.508, -17.067], [-5.2, 7.635, -17.0], [-3.112, 2.598, -15.746], [0.204, 6.629, -15.709], [-6.491, 2.522, -15.636], [-1.547, 5.644, -15.671], [0.635, 2.489, -15.663], [2.291, 5.549, -15.623], [-5.051, 5.558, -15.601], [-1.335, 3.591, -15.405], [-3.18, 4.559, -14.91], [0.422, 4.605, -14.87], [-6.872, 4.558, -14.822], [-1.586, 7.615, -14.824], [-1.234, 1.553, -14.811], [-5.12, 7.622, -14.726], [-0.071, 0.066, -12.562], [-2.917, 6.242, -12.549], [-5.935, 3.029, -12.519], [-6.464, 6.185, -12.512], [-3.309, 2.994, -12.506], [-0.068, 6.242, -12.507], [0.245, 3.029, -12.495], [-3.083, 4.631, -11.532], [0.007, 4.634, -11.482], [-6.154, 7.739, -11.484], [-6.168, 4.613, -11.475], [-0.007, 1.529, -11.396], [-3.066, 7.696, -11.389], [-3.082, 1.55, -11.355], [-1.542, 4.612, -10.396], [-4.617, 4.644, -10.392], [-4.626, 7.703, -10.359], [1.535, 4.65, -10.363], [-7.685, 4.597, -10.343], [-1.537, 1.552, -10.315], [-1.543, 7.699, -10.285], [-7.692, 6.168, -9.291], [-4.623, 6.163, -9.281], [-1.54, 3.099, -9.27], [-4.619, 3.112, -9.267], [-1.548, 6.136, -9.264], [-7.696, 3.071, -9.259], [1.54, 6.164, -9.25], [-6.159, 6.165, -8.179], [0.004, 3.091, -8.179], [-3.085, 6.154, -8.173], [-3.078, 3.096, -8.171], [-6.156, 3.09, -8.167], [-0.006, 6.153, -8.167], [-6.154, 9.236, -8.163], [-3.082, 1.546, -7.092], [-3.08, 7.699, -7.09], [0.001, 1.549, -7.09], [-6.157, 7.697, -7.081], [-6.159, 4.63, -7.086], [0.003, 4.62, -7.08], [-3.081, 4.623, -7.078], [-1.54, 1.544, -5.996], [-4.62, 1.543, -5.994], [-4.616, 7.7, -5.99], [-7.697, 4.624, -5.992], [-4.619, 4.622, -5.988], [1.54, 4.619, -5.986], [-1.538, 4.622, -5.987], [-1.54, 3.08, -4.904], [-1.539, 6.162, -4.904], [-7.696, 6.159, -4.901], [1.54, 6.162, -4.905], [-4.619, 3.081, -4.904], [-4.618, 6.161, -4.902], [-7.697, 3.084, -4.904], [0.0, 0.0, -3.81], [0.0, 3.079, -3.81], [-6.157, 3.079, -3.81], [-6.157, 6.157, -3.81], [0.0, 6.157, -3.81], [-3.079, 3.079, -3.81], [-3.079, 6.157, -3.81], [0.0, 1.539, -2.721], [0.0, 4.618, -2.721], [-6.157, 4.618, -2.721], [-6.157, 7.696, -2.721], [-3.079, 1.539, -2.721], [-3.079, 4.618, -2.721], [-3.079, 7.696, -2.721], [-4.618, 7.696, -1.633], [-7.696, 4.618, -1.633], [-4.618, 1.539, -1.633], [-4.618, 4.618, -1.633], [1.539, 4.618, -1.633], [-1.539, 1.539, -1.633], [-1.539, 4.618, -1.633], [-7.696, 3.079, -0.544], [-7.696, 6.157, -0.544], [-4.618, 3.079, -0.544], [-4.618, 6.157, -0.544], [1.539, 6.157, -0.544], [-1.539, 3.079, -0.544], [-1.539, 6.157, -0.544], [-3.079, 6.157, 0.544], [-6.157, 3.079, 0.544], [0.0, 6.157, 0.544], [-3.079, 3.079, 0.544], [-6.157, 6.157, 0.544], [0.0, 0.0, 0.544], [0.0, 3.079, 0.544], [-3.079, 7.696, 1.633], [-6.157, 4.618, 1.633], [-3.079, 1.539, 1.633], [-3.079, 4.618, 1.633], [-6.157, 7.696, 1.633], [0.0, 1.539, 1.633], [0.0, 4.618, 1.633], [-1.539, 4.618, 2.721], [-4.618, 1.539, 2.721], [1.539, 4.618, 2.721], [-1.539, 1.539, 2.721], [-4.618, 4.618, 2.721], [-4.618, 7.696, 2.721], [-7.696, 4.618, 2.721], [-1.539, 6.157, 3.81], [-4.618, 3.079, 3.81], [1.539, 6.157, 3.81], [-1.539, 3.079, 3.81], [-4.618, 6.157, 3.81], [-7.696, 3.079, 3.81], [1.539, 3.079, 3.81], [0.001, 3.073, 4.896], [-0.001, 6.151, 4.895], [-6.158, 6.159, 4.904], [0.003, -0.007, 4.903], [-3.078, 3.08, 4.895], [-3.08, 6.163, 4.902], [-6.158, 3.08, 4.906], [-3.091, 1.54, 5.979], [0.01, 4.611, 5.985], [-3.077, 4.622, 5.987], [-0.008, 1.528, 5.988], [-6.158, 4.622, 5.994], [-3.083, 7.699, 6.003], [-6.142, 7.691, 6.011], [-1.522, 4.611, 7.052], [-1.562, 1.529, 7.061], [-7.704, 4.608, 7.074], [-4.622, 1.55, 7.08], [-4.613, 4.624, 7.08], [1.545, 4.606, 7.088], [-4.609, 7.692, 7.124], [-1.544, 3.074, 8.119], [-1.509, 6.152, 8.135], [-4.629, 3.089, 8.161], [1.53, 3.066, 8.164], [1.517, 6.149, 8.168], [-7.7, 3.076, 8.206], [-4.601, 6.156, 8.223], [-3.071, 3.185, 9.234], [-0.034, 2.92, 9.247], [-0.03, 0.216, 9.258], [-3.0, 5.956, 9.259], [-6.188, 5.929, 9.268], [-0.01, 6.188, 9.29], [-6.143, 3.302, 9.297], [-4.362, 5.607, 11.395], [-4.636, 7.69, 11.5], [1.166, 4.551, 11.593], [-4.114, 1.576, 11.58], [-2.538, 4.586, 11.735], [-0.509, 1.517, 11.784], [-6.144, 4.647, 11.877], [1.234, 2.56, 12.267], [-2.361, 2.522, 12.346], [2.805, 5.618, 12.4], [0.655, 6.516, 12.494], [-0.633, 3.759, 12.541], [-2.736, 6.702, 12.483], [-4.348, 3.562, 12.528], [-7.798, 3.485, 12.544], [-6.228, 6.655, 12.586], [1.055, 4.587, 13.951], [-4.579, 7.672, 13.799], [-4.102, 1.525, 13.897], [-0.483, 1.518, 13.976], [-2.544, 4.604, 13.978], [-6.18, 4.62, 14.087], [-0.712, 3.576, 14.834], [0.78, 6.679, 14.79], [-2.798, 6.677, 14.722], [-6.321, 6.698, 14.835], [-4.326, 3.582, 14.791], [-7.892, 3.497, 14.81], [2.549, 5.654, 15.546], [1.164, 2.561, 15.522], [-2.56, 2.595, 15.524], [-6.035, 2.588, 15.535], [-0.974, 5.651, 15.531], [-4.539, 5.585, 15.557], [-0.802, 3.727, 17.05], [0.667, 6.629, 17.036], [-2.795, 6.652, 16.885], [-6.48, 6.657, 17.076], [-4.395, 3.603, 17.04], [-7.945, 3.619, 17.042], [-1.076, 5.694, 17.84], [-2.52, 2.561, 17.781], [-6.156, 2.52, 17.813], [2.533, 5.683, 17.82], [-4.582, 5.682, 17.824], [0.979, 2.567, 17.794], [-0.764, 1.546, 18.685], [0.789, 4.645, 18.614], [-2.809, 4.546, 18.592], [-6.373, 4.627, 18.567], [-4.255, 1.632, 18.592], [-4.934, 7.75, 18.644], [-2.923, 6.712, 19.01], [-1.043, 5.654, 20.085], [-2.61, 2.579, 20.074], [-6.194, 2.615, 20.079], [2.505, 5.663, 20.067], [-4.697, 5.652, 20.08], [0.965, 2.59, 20.054], [-4.359, 1.547, 20.857], [-2.832, 4.629, 20.832], [-6.459, 4.647, 20.8], [-0.801, 1.564, 20.89], [-4.915, 7.748, 20.834], [0.741, 4.641, 20.873]]}, "structure_relaxed_in_r2scan": {"lattice_angstrom": [[3.079, 6.157, 0.0], [-9.236, 3.079, 0.0], [-3.493, 2.132, 38.415]], "species": ["H", "H", "H", "H", "H", "H", "H", "H", "H", "H", "H", "H", "H", "H", "H", "H", "Er", "Er", "Er", "Er", "Er", "Er", "Si", "Si", "Si", "Si", "Si", "Si", "Si", "C", "C", "C", "C", "C", "C", "C", "Si", "Si", "Si", "Si", "Si", "Si", "Si", "C", "C", "C", "C", "C", "C", "C", "Si", "Si", "Si", "Si", "Si", "Si", "Si", "C", "C", "C", "C", "C", "C", "C", "Si", "Si", "Si", "Si", "Si", "Si", "Si", "C", "C", "C", "C", "C", "C", "C", "Si", "Si", "Si", "Si", "Si", "Si", "Si", "C", "C", "C", "C", "C", "C", "C", "Si", "Si", "Si", "Si", "Si", "Si", "Si", "C", "C", "C", "C", "C", "C", "C", "Si", "Si", "Si", "Si", "Si", "Si", "Si", "C", "C", "C", "C", "C", "C", "C", "Si", "Si", "Si", "Si", "Si", "Si", "Si", "C", "C", "C", "C", "C", "C", "C", "Si", "Si", "Si", "Si", "Si", "Si", "Si", "C", "C", "C", "C", "C", "C", "C", "Si", "Si", "Si", "Si", "Si", "Si", "Si", "C", "C", "C", "C", "C", "C", "C", "Si", "Si", "Si", "Si", "Si", "Si", "Si", "H", "Er", "Er", "Er", "Er", "Er", "Er", "H", "H", "H", "H", "H", "H", "H", "H", "H", "H", "H", "H", "H", "H", "H", "Er", "Er", "Er", "Er", "Er", "Er", "H", "H", "H", "H", "H", "H", "H", "H", "H", "H", "H", "H", "Er", "Er", "Er", "Er", "Er", "Er", "H", "H", "H", "H", "H", "H", "H", "H", "H", "H", "H", "H", "H", "Er", "Er", "Er", "Er", "Er", "Er"], "cartesian_positions_angstrom": [[-1.288, 5.63, -22.305], [-3.353, 8.695, -22.237], [-3.139, 4.539, -17.046], [-1.626, 7.613, -17.02], [0.385, 4.554, -16.981], [-6.781, 4.555, -17.027], [-1.117, 1.5, -16.973], [-5.213, 7.628, -16.977], [-3.095, 2.549, -15.66], [0.193, 6.598, -15.718], [-6.527, 2.52, -15.572], [-1.548, 5.594, -15.582], [0.613, 2.489, -15.588], [2.284, 5.572, -15.545], [-5.072, 5.547, -15.54], [-1.351, 3.561, -15.305], [-3.203, 4.518, -14.915], [0.403, 4.588, -14.876], [-6.885, 4.547, -14.865], [-1.592, 7.566, -14.832], [-1.272, 1.536, -14.756], [-5.145, 7.611, -14.773], [-0.037, 0.043, -12.568], [-2.876, 6.218, -12.54], [-5.983, 3.058, -12.535], [-6.433, 6.181, -12.518], [-3.266, 3.011, -12.517], [-0.141, 6.212, -12.522], [0.255, 3.029, -12.499], [-3.082, 4.625, -11.502], [0.008, 4.629, -11.468], [-6.144, 7.732, -11.468], [-6.167, 4.617, -11.454], [-0.001, 1.52, -11.404], [-3.06, 7.705, -11.408], [-3.084, 1.54, -11.381], [-1.538, 4.604, -10.386], [-4.618, 4.645, -10.384], [-4.616, 7.703, -10.364], [1.54, 4.647, -10.366], [-7.687, 4.596, -10.341], [-1.535, 1.546, -10.332], [-1.54, 7.7, -10.303], [-7.69, 6.166, -9.285], [-4.615, 6.166, -9.275], [-1.539, 3.089, -9.265], [-4.615, 3.105, -9.266], [-1.542, 6.139, -9.265], [-7.693, 3.07, -9.254], [1.541, 6.163, -9.254], [-6.156, 6.163, -8.18], [0.006, 3.087, -8.178], [-3.08, 6.154, -8.173], [-3.078, 3.091, -8.171], [-6.154, 3.086, -8.168], [-0.001, 6.152, -8.169], [-6.154, 9.236, -8.166], [-3.08, 1.543, -7.089], [-3.073, 7.698, -7.086], [0.003, 1.545, -7.088], [-6.156, 7.696, -7.082], [-6.158, 4.626, -7.085], [0.003, 4.618, -7.081], [-3.08, 4.622, -7.079], [-1.539, 1.542, -5.994], [-4.616, 1.541, -5.99], [-4.615, 7.698, -5.992], [-7.696, 4.622, -5.991], [-4.619, 4.621, -5.99], [1.541, 4.618, -5.989], [-1.538, 4.619, -5.989], [-1.54, 3.079, -4.903], [-1.538, 6.158, -4.902], [-7.696, 6.158, -4.901], [1.54, 6.159, -4.904], [-4.618, 3.08, -4.903], [-4.617, 6.159, -4.902], [-7.696, 3.08, -4.904], [0.0, 0.0, -3.81], [0.0, 3.079, -3.81], [-6.157, 3.079, -3.81], [-6.157, 6.157, -3.81], [0.0, 6.157, -3.81], [-3.079, 3.079, -3.81], [-3.079, 6.157, -3.81], [0.0, 1.539, -2.721], [0.0, 4.618, -2.721], [-6.157, 4.618, -2.721], [-6.157, 7.696, -2.721], [-3.079, 1.539, -2.721], [-3.079, 4.618, -2.721], [-3.079, 7.696, -2.721], [-4.618, 7.696, -1.633], [-7.696, 4.618, -1.633], [-4.618, 1.539, -1.633], [-4.618, 4.618, -1.633], [1.539, 4.618, -1.633], [-1.539, 1.539, -1.633], [-1.539, 4.618, -1.633], [-7.696, 3.079, -0.544], [-7.696, 6.157, -0.544], [-4.618, 3.079, -0.544], [-4.618, 6.157, -0.544], [1.539, 6.157, -0.544], [-1.539, 3.079, -0.544], [-1.539, 6.157, -0.544], [-3.079, 6.157, 0.544], [-6.157, 3.079, 0.544], [0.0, 6.157, 0.544], [-3.079, 3.079, 0.544], [-6.157, 6.157, 0.544], [0.0, 0.0, 0.544], [0.0, 3.079, 0.544], [-3.079, 7.696, 1.633], [-6.157, 4.618, 1.633], [-3.079, 1.539, 1.633], [-3.079, 4.618, 1.633], [-6.157, 7.696, 1.633], [0.0, 1.539, 1.633], [0.0, 4.618, 1.633], [-1.539, 4.618, 2.721], [-4.618, 1.539, 2.721], [1.539, 4.618, 2.721], [-1.539, 1.539, 2.721], [-4.618, 4.618, 2.721], [-4.618, 7.696, 2.721], [-7.696, 4.618, 2.721], [-1.539, 6.157, 3.81], [-4.618, 3.079, 3.81], [1.539, 6.157, 3.81], [-1.539, 3.079, 3.81], [-4.618, 6.157, 3.81], [-7.696, 3.079, 3.81], [1.539, 3.079, 3.81], [0.002, 3.076, 4.902], [-0.0, 6.156, 4.901], [-6.157, 6.164, 4.91], [0.001, -0.008, 4.912], [-3.081, 3.081, 4.901], [-3.082, 6.165, 4.906], [-6.16, 3.079, 4.909], [-3.097, 1.54, 5.987], [0.019, 4.615, 5.99], [-3.077, 4.626, 5.99], [-0.007, 1.533, 5.997], [-6.16, 4.626, 5.995], [-3.092, 7.701, 6.012], [-6.151, 7.694, 6.026], [-1.521, 4.616, 7.061], [-1.566, 1.54, 7.071], [-7.702, 4.62, 7.089], [-4.631, 1.55, 7.097], [-4.617, 4.625, 7.084], [1.542, 4.61, 7.12], [-4.614, 7.698, 7.144], [-1.56, 3.08, 8.126], [-1.518, 6.156, 8.158], [-4.642, 3.093, 8.176], [1.529, 3.069, 8.208], [1.524, 6.161, 8.199], [-7.697, 3.095, 8.218], [-4.6, 6.15, 8.23], [-3.084, 3.207, 9.249], [-0.069, 2.927, 9.266], [-0.014, 0.232, 9.29], [-3.011, 5.945, 9.288], [-6.166, 5.938, 9.309], [-0.016, 6.189, 9.3], [-6.149, 3.306, 9.331], [-4.38, 5.601, 11.325], [-4.636, 7.674, 11.584], [1.143, 4.558, 11.636], [-4.072, 1.553, 11.652], [-2.585, 4.597, 11.764], [-0.461, 1.516, 11.812], [-6.125, 4.667, 11.88], [1.299, 2.496, 11.409], [-2.329, 2.542, 12.247], [2.796, 5.616, 12.424], [0.716, 6.56, 12.498], [-0.589, 3.67, 12.523], [-2.761, 6.735, 12.479], [-4.344, 3.556, 12.52], [-7.817, 3.56, 12.549], [-6.311, 6.627, 12.596], [1.057, 4.587, 13.916], [-4.612, 7.704, 13.825], [-4.09, 1.537, 13.898], [-0.506, 1.52, 13.959], [-2.542, 4.599, 13.98], [-6.168, 4.612, 14.06], [-0.699, 3.568, 14.759], [0.782, 6.662, 14.757], [-2.794, 6.678, 14.66], [-6.334, 6.662, 14.789], [-4.334, 3.592, 14.772], [-7.897, 3.535, 14.787], [2.574, 5.626, 15.402], [1.152, 2.577, 15.442], [-2.541, 2.59, 15.439], [-6.051, 2.58, 15.452], [-0.983, 5.638, 15.464], [-4.528, 5.603, 15.492], [-0.794, 3.657, 16.964], [0.699, 6.641, 16.965], [-2.815, 6.654, 16.875], [-6.469, 6.639, 16.977], [-4.373, 3.593, 16.949], [-7.942, 3.628, 16.986], [-1.029, 5.657, 17.675], [-2.552, 2.561, 17.684], [-6.143, 2.557, 17.689], [2.573, 5.644, 17.685], [-4.6, 5.655, 17.714], [1.024, 2.565, 17.684], [-0.757, 1.537, 18.49], [0.794, 4.641, 18.461], [-2.778, 4.566, 18.421], [-6.375, 4.619, 18.418], [-4.268, 1.568, 18.445], [-4.877, 7.729, 18.44], [-2.956, 6.655, 19.195], [-1.02, 5.631, 19.91], [-2.599, 2.572, 19.912], [-6.198, 2.611, 19.924], [2.51, 5.654, 19.88], [-4.712, 5.631, 19.953], [0.968, 2.575, 19.88], [-4.352, 1.538, 20.652], [-2.831, 4.646, 20.606], [-6.465, 4.634, 20.576], [-0.769, 1.528, 20.685], [-4.915, 7.734, 20.576], [0.753, 4.618, 20.674]]}}], "notes_on_the_results": {"notes": ["the search could add or remove atoms at the chemical potentials given, as if from a reservoir, and the interface energy includes what that gained; had the two crystals been their only source, with pure elements left over, the same cells would give 2.62 J/m², or less if those elements reacted in turn"]}, "run_times": ["structure search with the learned potential PET-MAD, 5 runs (154 to 248 atoms): 899 to 1,809 s each on 16 vCPUs (AMD EPYC, Intel Xeon).", "r²SCAN relaxation in our DFT code, 4 runs (180 to 248 atoms): 161 to 388 s each on 16 vCPUs (AMD EPYC, Intel Xeon).", "r²SCAN single point in our DFT code (210 atoms): 1,301 s on 16 vCPUs (Intel Xeon).", "r²SCAN single point in our DFT code, 3 runs (180 to 248 atoms): 155 to 303 s each on 16 vCPUs (Intel Xeon)."]}